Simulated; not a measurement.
{"formula": "CaAgSb", "space_group": "Pnma", "property": "infrared spectrum", "method": {"name": "r²SCAN, from the harmonic vibrations at Γ and the Born charges", "program": "dft", "known_error": "In our tests of r²SCAN on 200 measured infrared and Raman lines of 41 crystals, half of the frequencies were within 1.6% and nine in ten within 7%, soft ones worst, but no intensity was compared with a measurement."}, "notes": ["By symmetry, the optical modes are 6Ag + 3B1g + 6B2g + 3B3g, seen in Raman spectra alone; 5B1u + 2B2u + 5B3u, seen in infrared spectra alone; and 3Au, seen in neither.", "Only a few kinds of bond are examined in naming a mode's motion, so it may also stretch others.", "The lines are at their harmonic, transverse frequencies. Stability away from Γ wasn't calculated. Intensities are areas, averaged over directions and for a mole of the formula as it's written. A relative one has the largest as 100, and is null where symmetry forbids the line. Brackets give the direction of the field that is absorbed. Only the main shares of the kinetic energy are given.", "The values leave out spin–orbit coupling.", "The remaining notes are on the crystal's structure and ground state.", "A real form can lie above another if it is made at high pressure or temperature. DFT can also misrank two forms, as r²SCAN puts rutile above anatase, and hcp Co above bcc."], "caution": "Some of these results are doubtful; see the notes after them.", "structure": {"cell": {"a": 7.713, "b": 4.586, "c": 8.47}, "sites": [["Ca", "4c", 0.0223, 0.25, 0.1932], ["Ag", "4c", 0.1382, 0.25, 0.5634], ["Sb", "4c", 0.2566, 0.25, 0.8847]], "relaxed_in": "r²SCAN", "starting_structure": "a measured one from the Crystallography Open Database"}, "values": {"infrared_active_lines": 12, "strongest_line_cm-1": null}, "ground_state": {"method": "r²SCAN", "program": "dft", "energy_above_hull_meV_per_atom": 7, "magnetic_order": "none"}, "notes_on_the_results": {"notes": ["In r²SCAN the gap is only 0.18 eV, under the 0.3 eV that we ask of an infrared spectrum. So the spectrum's numbers are only as calculated, and none but the number of lines counts as a value.", "The Born charges, as means over directions and each element's atoms, are 2.32 for Ca, 0.84 for Ag and −3.16 for Sb.", "The remaining notes are on the crystal's structure and ground state.", "The crystal lies 7 meV per atom above another structure of this formula, one built by analogy with a form of CaAgAs, in space group P-62m.", "In r²SCAN, a gap as narrow as this crystal's is often half the real one, or less."]}, "run_times": {"this_property": ["r²SCAN DFPT Γ-point phonons, permittivity and Born charges with their ground state (12 atoms, 144 k-points, further k-points of its own for the field's response): 4.0 min on 16 vCPUs (AMD EPYC)."]}}